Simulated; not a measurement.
{"formula": "CuAu2F6", "space_group": "C2/c", "property": "relaxed structure and formation energy", "method": {"name": "r²SCAN", "program": "our DFT code", "known_error": "On oxides and halides in our tests, it missed measured formation enthalpies by 0.07 eV per atom and volumes by 1% on average. Its competing phases and elements may have used any of our builds. Put on one zero, their energies agreed within 0.13 meV per atom in nine of ten, but about one magnetic run in fifty ended in another state."}, "notes": ["A learned potential took the relaxation's first steps, and DFT finished it. No distortion of lower symmetry was looked for, except any that an order of spins or orbitals brings, so the crystal may be unstable against one.", "The values with spin–orbit coupling rest on a further run, with no atom moved and the spins started along c. All the others leave it out. In our tests on six compounds, our DFT code and VASP differed by 0.01 eV per atom on average in the coupling's effect on the formation energy.", "The hull is built from a list of measured and predicted phases of these elements, in the same method. Most of those were relaxed by a learned potential and then loosely by DFT, which in a few left the potential's cell as it was.", "In our tests the cohesive energies of 22 transition metals missed by 0.4 eV per atom on average, and a compound carries its elements' errors in proportion.", "A label such as F1 counts that element's sites, in the structure's order.", "The formation energy is relative to fcc Cu, fcc Au and F₂ molecules.", "Our list of phases has no other structure of this formula, so none was compared.", "r²SCAN can choose the wrong magnetic order, or give one to a crystal that really has none."], "caution": "Some of these results are doubtful; see the notes after them.", "values": {"formation_energy_eV_per_atom": -1.245, "energy_above_hull_meV_per_atom": 76, "cohesive_energy_eV_per_atom": 3.02, "band_gap_eV": 1.02, "gap_is_direct": false, "least_direct_gap_eV": 1.05, "density_g_per_cm3": 7.2, "volume_Å3_per_atom": 14.65, "magnetic_order": "antiferromagnetic", "kind_of_order_is_decided_in_this_method": true, "net_moment_μB_per_formula_unit": 0.0, "formation_energy_with_spin_orbit_eV_per_atom": -1.255, "band_gap_with_spin_orbit_eV": 0.95, "dimensions_of_bonding": 3, "is_polar": false, "nearest_neighbours_Å": {"Cu–F": 1.89, "Au–F": 1.93}, "neighbours": {"Cu": "6 F (2 at 1.89, 2 at 2.05 and 2 at 2.17 Å) [CuF₆ octahedron, uneven bonds, angles 78 to 102°]", "Au": "4 F (2 at 1.93 to 1.97, 1 at 2.27 and 1 at 2.60 Å, the nearest two 177° apart) and 1 Au at 2.53 Å [AuF₄, with angles of 75 to 177°; 2 more F at 2.93 to 2.99 Å]", "F1": "2 Cu at 1.89 and 2.17 Å and 1 Au at 2.27 Å", "F2": "1 Au at 1.97 Å and 1 Cu at 2.05 Å (Au–F–Cu 135°)", "F3": "2 Au at 1.93 and 2.60 Å (106° apart)"}, "shortest_distances_of_other_pairs_Å": {"Cu–Cu": 3.16, "Cu–Au": 3.42}, "lowest_mixture_of_other_formulas": [{"formula": "CuAuF5", "space_group": "P-1", "share_of_atoms": 0.518, "formation_energy_eV_per_atom": -1.47, "structure_is_from": "the Materials Project"}, {"formula": "CuAu2F8", "space_group": "P2_1/c", "share_of_atoms": 0.407, "formation_energy_eV_per_atom": -1.369, "structure_is_by_analogy": true}, {"formula": "Au", "share_of_atoms": 0.074}], "energy_above_that_mixture_meV_per_atom": 76}, "structure": {"cell": {"a": 9.628, "b": 10.888, "c": 5.513, "beta": 114.1}, "sites": [["Cu", "4e", 0, 0.071, 0.25], ["Au", "8f", 0.1371, 0.3906, 0.2782], ["F", "8f", 0.1144, 0.0705, 0.6222], ["F", "8f", 0.1356, 0.2118, 0.2289], ["F", "8f", 0.1469, 0.4335, 0.8212]], "relaxed_in": "r²SCAN", "before_relaxation": {"source": "a calculated one from the Alexandria database", "space_group": "C2/c", "cell": {"a": 9.646, "b": 11.082, "c": 5.584, "beta": 110.85}, "sites": [["Cu", "4e", 0, 0.0721, 0.25], ["Au", "8f", 0.1391, 0.3884, 0.2777], ["F", "8f", 0.1109, 0.0689, 0.6183], ["F", "8f", 0.1373, 0.2099, 0.2239], ["F", "8f", 0.1462, 0.4358, 0.8234]]}}, "notes_on_the_results": {"notes": ["Through its 6 F, Cu shares edges with 2 Cu, and corners with 6 Au. Through its 4 F, Au shares corners with 3 Cu and 2 Au (Au–F–Au 106°).", "The band gap is indirect, from the zone-boundary point k = (0.5, 0.5, −0.5) to a point near k = (0.39, 0, 0.15). The least direct gap lies at a point near k = (0.34, 0, 0.3). Here k is in the reciprocal axes of the conventional cell.", "Without a U, the gap in r²SCAN of a compound with moments on an open d shell can be several times too narrow."]}, "run_times": {"relaxation_and_ground_state": ["The learned potential PET-MAD, first guess at the structure, which DFT may not use (18 atoms): 14 s on 4 vCPUs (AMD EPYC).", "Our DFT code, r²SCAN single point, 2 runs (18 atoms): 12 s (72 k-points, light settings) and 23 s (45 k-points, spin-polarised) on 4 vCPUs (AMD EPYC).", "Our DFT code, r²SCAN single point, 16 runs (spin-polarised): from 9 s (18 atoms, 72 k-points, light settings) to 30 s (36 atoms, 40 k-points, light settings) on 16 vCPUs (AMD EPYC), summing to 5.3 min.", "Our DFT code, r²SCAN relaxation, 2 runs (18 atoms, spin-polarised): 13 s (72 k-points, 2 steps) and 44 s (80 k-points, 11 steps) on 16 vCPUs (AMD EPYC).", "Our DFT code, r²SCAN single point with band energies, 3 runs (18 atoms, 168 k-points, spin-polarised): from 27 s (bands at 27 k-points) to 60 s (bands at 66 k-points) on 16 vCPUs (AMD EPYC), summing to 2.0 min.", "Our DFT code, r²SCAN single point with band energies (18 atoms, 24 k-points, bands at 13 k-points, spin-polarised): 36 s on 4 vCPUs (AMD EPYC).", "Our DFT code, r²SCAN+SOC single point with band energies (18 atoms, 24 k-points, bands at 13 k-points): 25 s on 16 vCPUs (AMD EPYC).", "Together these used 2.4 vCPU-hours."]}}